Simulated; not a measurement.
{"material": "TiIr₃ on ZnO(10-10)", "family": "contacts to zinc oxide and gallium oxide", "design": {"semiconductor": "ZnO", "face": "(10-10)", "contact": "TiIr3"}, "name": "TiIr₃ on ZnO(10-10)", "semiconductor": "ZnO", "semiconductor_face": "(10-10)", "contact": "TiIr3", "contact_structure": "relaxed from COD 1523588", "contact_space_group": "Pm-3m", "spin": "none, so any magnetic order is left out", "terminating_element": null, "segregated_element": null, "method": "Periodic cells of alternating semiconductor and contact, each with two interfaces and its own orientation of the contact, which takes the strain. The learned potential PET-MAD chose each cell's endings and arrangement. Our DFT code then relaxed all but the semiconductor's middle in r²SCAN (PAW, 480 eV). A barrier joins r²SCAN's Fermi level to the bulk's HSE06 band edges through the electrostatic potential in that middle, with spin–orbit coupling in the valence edge. It and the interface energy are means of the cell's two interfaces. The interface energy is against the bulk semiconductor and the strained contact, whose strain energy is the learned potential's, at the chemical potentials given, which are in the middle of any range that is left free, and against the pure element for any added atoms. That with no reservoir has each cell at the potentials that favour it least, of those that the two crystals allow. A relaxation has settled once its forces are under 0.12 eV/Å and the next step promises under 0.03 eV, or once they are under 0.35 eV/Å and two steps have gained under 0.03 eV.", "check_against_measurements": {"summary": "This method failed its comparison with measurements on such contacts. Against published electron barriers of 28 contacts on ZnO and β-Ga₂O₃, it was 0.57 eV off (root mean square), and 0.28 eV too low on average. The difference between two contacts was 0.75 eV off, which is worse than the 0.25 eV of predicting none, as it makes barriers vary with the metal far more than measured ones do. Compounds and interface energies are unchecked. That comparison came before the search was made to favour stoichiometric faces, and a rerun of most of its cases was still worse than predicting none. The calculated gaps of ZnO and β-Ga₂O₃ are only 2.50 and 4.19 eV, against a measured 3.35 (as quoted in Allen's thesis, University of Canterbury, 2008) and 4.88 (as quoted by Mock et al., Physical Review B 96, 245205, 2017), so hole barriers are probably too low. So these values are this method's, and aren't known to be a real contact's.", "properties": {}}, "notes": ["with one cell, the barrier is that of the arrangement found, and another search could give a different one", "every interface is clean and at 0 K; the search lets the outer 3 to 4 Å of each crystal mix, which for a reactive metal can take up most or all of the contact, as that may be only 11 Å thick", "the search is short and can miss the lowest arrangement, and the barriers have no image lowering or band bending", "the k-mesh is shifted to leave out the zone's centre, so states at a band's very edge aren't sampled; a negative barrier means that the Fermi level lies in the band, and its size is rough", "VASP supplied the band edges' small steps from the k-mesh to the true extrema, and the spin–orbit shift", "in choosing the cells, any more or less O than a stoichiometric face has was priced at whichever end of the semiconductor's range of chemical potentials favours it least"], "caution": "Some of these results are doubtful; see the notes after them.", "electron_barrier_eV": -0.25, "hole_barrier_eV": 2.75, "hse06_band_gap_eV": 2.5, "interface_energy_J_per_m2": 1.29, "interface_energy_with_no_reservoir_J_per_m2": 2.37, "values_are": "means over the cells", "cells_without_a_result": 0, "barrier_standard_error_eV": 0.27, "barrier_standard_error_is": "from the 0.27 eV by which such a contact's cells usually scatter", "chemical_potentials_against_the_elements_eV": {"Zn": -1.64, "O": -1.64, "Ti": -1.57, "Ir": -0.52}, "cells": [{"contact_face": "(111)", "contact_strains_percent": [3.0, -4.0], "area_angstrom2": 50.8, "formula": "Ir32O44Ti15Zn44", "electron_barrier_eV": -0.25, "hole_barrier_eV": 2.75, "interface_energy_J_per_m2": 1.29, "rough_electron_barriers_at_the_semiconductors_upper_and_lower_faces_from_the_field_in_its_middle_eV": [-0.5, 0.01], "k_mesh": [6, 4, 1], "largest_force_eV_per_angstrom": 0.104, "relaxation_settled": true, "thickest_mixed_layer_angstrom": 1.4, "contact_atoms": 47, "contact_atoms_over_3.6_angstrom_from_the_semiconductors": 25, "structure_from_the_learned_potential": {"lattice_angstrom": [[0.0, 5.226, 0.0], [-9.716, 0.0, 0.0], [-1.026, -2.048, 34.45]], "species": ["Ti", "Ir", "Ir", "Ir", "Ti", "Ir", "Ir", "Ir", "Zn", "O", "Zn", "Ir", "Ir", "Ti", "Ti", "Ti", "O", "O", "Zn", "O", "Zn", "Zn", "O", "Zn", "O", "O", "Zn", "O", "Zn", "O", "Zn", "O", "Zn", "O", "Zn", "Zn", "O", "Zn", "O", "Zn", "O", "Zn", "O", "Zn", "O", "Zn", "O", "Zn", "O", "Zn", "O", "Zn", "O", "Zn", "O", "Zn", "O", "Zn", "O", "Zn", "O", "Zn", "O", "Zn", "O", "Zn", "O", "Zn", "O", "Zn", "O", "Zn", "O", "Zn", "O", "Zn", "O", "Zn", "O", "Zn", "O", "Zn", "O", "O", "Zn", "O", "Zn", "O", "Zn", "Zn", "Zn", "Zn", "O", "O", "O", "O", "O", "O", "Zn", "Zn", "Zn", "Ti", "Ti", "Ti", "Ir", "Ir", "Ir", "Ir", "Ti", "Ir", "Ir", "Ir", "Ir", "Ir", "Ir", "Ir", "Ir", "Ti", "Ti", "Ti", "Ti", "Ir", "Ir", "Ir", "Ir", "Ir", "Ir", "Ti", "Ti", "Ir", "Ir", "Ir", "Ir", "Ir", "Ir"], "cartesian_positions_angstrom": [[-6.02, 2.112, -13.786], [-8.434, 3.423, -13.725], [-1.129, 2.111, -13.789], [-3.59, 3.454, -13.725], [-1.159, 4.718, -13.67], [-5.968, 4.723, -13.542], [-8.46, 0.768, -13.556], [-3.591, 0.89, -13.474], [-2.441, 2.4, -11.653], [-1.412, 4.66, -11.647], [-7.667, 2.097, -11.549], [-5.094, 3.109, -11.426], [-7.548, 4.629, -11.388], [-3.238, 4.924, -11.392], [-0.177, 0.543, -10.791], [-5.645, 0.683, -10.285], [-0.875, 2.203, -10.48], [-3.756, 0.414, -9.656], [-9.278, 3.361, -9.52], [-10.161, 5.138, -9.174], [-3.727, 2.645, -9.389], [-6.612, 3.221, -9.32], [-6.382, 1.175, -8.798], [-3.268, 5.191, -7.614], [-9.641, 3.143, -7.532], [-3.25, 3.192, -7.634], [-9.758, 5.152, -7.282], [-6.472, 3.409, -7.379], [-6.489, 0.104, -7.178], [-1.728, 0.597, -6.58], [-1.594, 2.576, -6.647], [-4.752, 0.662, -6.507], [-8.082, 2.616, -6.516], [-8.18, 0.648, -6.438], [-4.845, 2.633, -6.538], [-4.84, 0.004, -4.637], [-4.853, 3.253, -4.685], [-1.636, -0.01, -4.672], [-1.619, 3.224, -4.757], [-8.103, -0.021, -4.582], [-8.094, 3.243, -4.658], [-6.478, 2.62, -3.74], [-6.478, 0.64, -3.74], [-3.239, 2.62, -3.74], [-3.239, 0.64, -3.74], [0.0, 2.62, -3.74], [0.0, 0.64, -3.74], [-3.239, 0.008, -1.87], [-3.239, 3.253, -1.87], [0.0, 0.008, -1.87], [0.0, 3.253, -1.87], [-6.478, 0.008, -1.87], [-6.478, 3.253, -1.87], [-4.858, 2.62, -0.935], [-4.858, 0.64, -0.935], [-1.619, 2.62, -0.935], [-1.619, 0.64, -0.935], [-8.097, 2.62, -0.935], [-8.097, 0.64, -0.935], [-1.619, 0.008, 0.935], [-1.619, 3.253, 0.935], [-8.097, 0.008, 0.935], [-8.097, 3.253, 0.935], [-4.858, 0.008, 0.935], [-4.858, 3.253, 0.935], [-3.239, 2.62, 1.87], [-3.239, 0.64, 1.87], [0.0, 2.62, 1.87], [0.0, 0.64, 1.87], [-6.478, 2.62, 1.87], [-6.478, 0.64, 1.87], [0.0, 0.008, 3.74], [0.0, 3.253, 3.74], [-6.478, 0.008, 3.74], [-6.478, 3.253, 3.74], [-3.239, 0.008, 3.74], [-3.239, 3.253, 3.74], [-1.614, 2.612, 4.621], [-1.617, 0.635, 4.7], [-8.097, 2.585, 4.587], [-8.093, 0.614, 4.714], [-4.867, 2.595, 4.614], [-4.858, 0.617, 4.741], [-8.114, 3.232, 6.444], [-1.567, 5.233, 6.548], [-4.937, 3.245, 6.501], [-8.064, 5.192, 6.572], [-1.59, 3.252, 6.521], [-4.886, 0.0, 6.622], [-3.272, 2.635, 7.253], [-9.668, 2.561, 7.362], [-6.561, 2.536, 7.346], [-3.207, 0.682, 7.502], [-9.675, 0.594, 7.554], [-6.492, 0.581, 7.646], [-3.377, 3.469, 9.095], [-6.765, 3.223, 9.184], [-9.608, 3.22, 9.228], [-2.788, 0.372, 9.376], [-9.556, 0.159, 9.491], [-6.733, 0.156, 9.614], [-1.643, 3.005, 9.923], [-5.096, 2.898, 9.987], [-8.237, 2.838, 10.808], [-1.294, 0.992, 11.424], [-8.336, 0.043, 11.737], [-5.971, 1.356, 11.809], [-5.961, 4.025, 11.941], [-3.602, 5.185, 12.044], [-3.479, 2.574, 12.001], [-0.948, 3.598, 12.132], [-9.436, 1.576, 13.716], [-2.031, 0.098, 14.075], [-6.901, 2.695, 14.05], [-4.504, 1.34, 14.141], [-4.432, 3.948, 14.165], [-9.18, 4.191, 14.189], [-6.872, 0.112, 14.205], [-2.056, 2.695, 14.262], [-0.489, 0.124, 16.29], [-5.386, 2.674, 16.292], [-2.87, 4.029, 16.355], [-7.796, 1.376, 16.3], [-0.42, 2.726, 16.318], [-5.294, 0.068, 16.388], [-2.905, 1.409, 16.369], [-7.7, 3.976, 16.376], [-8.566, 2.681, 18.629], [-3.692, 0.111, 18.582], [-1.285, 1.391, 18.533], [-6.166, 3.994, 18.616], [-8.61, 0.061, 18.55], [-3.74, 2.734, 18.585], [-1.261, 3.98, 18.54], [-6.194, 1.403, 18.543]]}, "structure_relaxed_in_r2scan": {"lattice_angstrom": [[0.0, 5.226, 0.0], [-9.716, 0.0, 0.0], [-1.026, -2.064, 34.441]], "species": ["Ti", "Ir", "Ir", "Ir", "Ti", "Ir", "Ir", "Ir", "Zn", "O", "Zn", "Ir", "Ir", "Ti", "Ti", "Ti", "O", "O", "Zn", "O", "Zn", "Zn", "O", "Zn", "O", "O", "Zn", "O", "Zn", "O", "Zn", "O", "Zn", "O", "Zn", "Zn", "O", "Zn", "O", "Zn", "O", "Zn", "O", "Zn", "O", "Zn", "O", "Zn", "O", "Zn", "O", "Zn", "O", "Zn", "O", "Zn", "O", "Zn", "O", "Zn", "O", "Zn", "O", "Zn", "O", "Zn", "O", "Zn", "O", "Zn", "O", "Zn", "O", "Zn", "O", "Zn", "O", "Zn", "O", "Zn", "O", "Zn", "O", "O", "Zn", "O", "Zn", "O", "Zn", "Zn", "Zn", "Zn", "O", "O", "O", "O", "O", "O", "Zn", "Zn", "Zn", "Ti", "Ti", "Ti", "Ir", "Ir", "Ir", "Ir", "Ti", "Ir", "Ir", "Ir", "Ir", "Ir", "Ir", "Ir", "Ir", "Ti", "Ti", "Ti", "Ti", "Ir", "Ir", "Ir", "Ir", "Ir", "Ir", "Ti", "Ti", "Ir", "Ir", "Ir", "Ir", "Ir", "Ir"], "cartesian_positions_angstrom": [[-6.029, 2.131, -13.787], [-8.468, 3.422, -13.714], [-1.166, 2.13, -13.8], [-3.58, 3.495, -13.711], [-1.172, 4.736, -13.67], [-5.993, 4.72, -13.512], [-8.478, 0.774, -13.563], [-3.625, 0.917, -13.436], [-2.456, 2.413, -11.632], [-1.399, 4.66, -11.652], [-7.626, 2.12, -11.543], [-5.055, 3.088, -11.43], [-7.556, 4.656, -11.402], [-3.208, 4.951, -11.371], [-0.162, 0.583, -10.811], [-5.645, 0.65, -10.297], [-0.892, 2.218, -10.461], [-3.744, 0.426, -9.623], [-9.253, 3.373, -9.544], [-10.139, 5.129, -9.203], [-3.751, 2.664, -9.373], [-6.636, 3.182, -9.348], [-6.426, 1.131, -8.817], [-3.266, 5.202, -7.636], [-9.638, 3.152, -7.524], [-3.247, 3.2, -7.615], [-9.747, 5.161, -7.317], [-6.459, 3.401, -7.38], [-6.489, 0.095, -7.194], [-1.721, 0.6, -6.585], [-1.588, 2.579, -6.658], [-4.75, 0.66, -6.504], [-8.074, 2.619, -6.528], [-8.18, 0.65, -6.436], [-4.842, 2.631, -6.539], [-4.839, 0.003, -4.648], [-4.854, 3.253, -4.676], [-1.637, -0.006, -4.69], [-1.62, 3.227, -4.75], [-8.104, -0.021, -4.594], [-8.093, 3.242, -4.653], [-6.478, 2.62, -3.74], [-6.478, 0.64, -3.74], [-3.239, 2.62, -3.74], [-3.239, 0.64, -3.74], [0.0, 2.62, -3.74], [0.0, 0.64, -3.74], [-3.239, 0.008, -1.87], [-3.239, 3.253, -1.87], [0.0, 0.008, -1.87], [0.0, 3.253, -1.87], [-6.478, 0.008, -1.87], [-6.478, 3.253, -1.87], [-4.858, 2.62, -0.935], [-4.858, 0.64, -0.935], [-1.619, 2.62, -0.935], [-1.619, 0.64, -0.935], [-8.097, 2.62, -0.935], [-8.097, 0.64, -0.935], [-1.619, 0.008, 0.935], [-1.619, 3.253, 0.935], [-8.097, 0.008, 0.935], [-8.097, 3.253, 0.935], [-4.858, 0.008, 0.935], [-4.858, 3.253, 0.935], [-3.239, 2.62, 1.87], [-3.239, 0.64, 1.87], [0.0, 2.62, 1.87], [0.0, 0.64, 1.87], [-6.478, 2.62, 1.87], [-6.478, 0.64, 1.87], [0.0, 0.008, 3.74], [0.0, 3.253, 3.74], [-6.478, 0.008, 3.74], [-6.478, 3.253, 3.74], [-3.239, 0.008, 3.74], [-3.239, 3.253, 3.74], [-1.614, 2.612, 4.633], [-1.617, 0.635, 4.695], [-8.096, 2.585, 4.597], [-8.093, 0.614, 4.707], [-4.867, 2.598, 4.63], [-4.859, 0.619, 4.737], [-8.109, 3.233, 6.444], [-1.578, 5.231, 6.552], [-4.934, 3.25, 6.505], [-8.063, 5.193, 6.576], [-1.588, 3.251, 6.521], [-4.888, 0.004, 6.634], [-3.271, 2.637, 7.269], [-9.662, 2.552, 7.363], [-6.558, 2.542, 7.367], [-3.21, 0.682, 7.506], [-9.681, 0.588, 7.54], [-6.498, 0.589, 7.642], [-3.364, 3.464, 9.097], [-6.76, 3.248, 9.188], [-9.59, 3.208, 9.22], [-2.806, 0.353, 9.391], [-9.55, 0.182, 9.502], [-6.77, 0.169, 9.636], [-1.617, 2.98, 9.925], [-5.09, 2.919, 9.999], [-8.238, 2.842, 10.819], [-1.323, 0.993, 11.424], [-8.345, 0.044, 11.749], [-5.934, 1.368, 11.795], [-6.008, 4.022, 11.98], [-3.648, 5.228, 12.066], [-3.477, 2.623, 12.005], [-0.904, 3.584, 12.117], [-9.419, 1.577, 13.732], [-2.016, 0.081, 14.06], [-6.887, 2.686, 14.119], [-4.473, 1.366, 14.154], [-4.448, 3.974, 14.174], [-9.17, 4.192, 14.179], [-6.876, 0.109, 14.19], [-2.062, 2.671, 14.242], [-0.465, 0.106, 16.283], [-5.364, 2.684, 16.327], [-2.862, 4.013, 16.348], [-7.782, 1.372, 16.301], [-0.421, 2.713, 16.31], [-5.307, 0.073, 16.388], [-2.884, 1.39, 16.376], [-7.703, 3.979, 16.377], [-8.598, 2.663, 18.628], [-3.734, 0.1, 18.58], [-1.287, 1.395, 18.528], [-6.178, 3.992, 18.624], [-8.6, 0.054, 18.562], [-3.73, 2.728, 18.591], [-1.274, 3.983, 18.535], [-6.218, 1.409, 18.554]]}}], "notes_on_the_results": {"notes": ["at electron barriers under 0.37 eV the Fermi level is inside r²SCAN's own conduction band, whose electrons may hold the barrier up", "the search could add or remove atoms at the chemical potentials given, as if from a reservoir, and the interface energy includes what that gained; had the two crystals been their only source, with pure elements left over, the same cells would give 2.37 J/m², or less if those elements reacted in turn"]}, "run_times": ["structure search with the learned potential PET-MAD (135 atoms): 551 s on 16 vCPUs (AMD EPYC).", "r²SCAN relaxation in our DFT code (135 atoms): 207 s on 16 vCPUs (Intel Xeon).", "r²SCAN single point in our DFT code (135 atoms): 1,033 s on 16 vCPUs (Intel Xeon)."]}